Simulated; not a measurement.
{"formula": "MgNi2Al3", "space_group": "P4/mmm", "property": "plasma frequency and Fermi velocity", "method": {"name": "r²SCAN", "program": "The DFT code and BoltzTraP2 26.3.1", "known_error": "In our tests on 28 metals, its plasma frequencies missed the measured ones by 13% in the median and were mostly too high, most of all in the magnets Fe and FeSn, at 1.7 and 2.6 times the measured."}, "notes": ["BoltzTraP2 interpolated the bands from 243 irreducible k-points. The sums over the Fermi surface are at 300 K, without spin–orbit coupling. The plasma frequency is Drude's, unscreened. All electrons are taken to have one mean free path λ, which isn't calculated. Correlations that make electrons heavier are left out."], "values": {"plasma_frequency_eV": 6.0, "rms_fermi_velocity_1e5_m_per_s": 7.37, "resistivity_times_mean_free_path_1e-16_ohm_m2": 10.4, "lowest_plasma_frequency_eV": 5.08, "highest_plasma_frequency_eV": 6.41, "resistivity_times_mean_free_path_along_best_axis_1e-16_ohm_m2": 8.93, "resistivity_times_mean_free_path_along_worst_axis_1e-16_ohm_m2": 15.8}, "structure": {"cell": {"a": 2.847, "c": 10.354}, "sites": [["Mg", "1a", 0, 0, 0], ["Ni", "2g", 0, 0, 0.3614], ["Al", "1d", 0.5, 0.5, 0.5], ["Al", "2h", 0.5, 0.5, 0.2198]], "relaxed_in": "r²SCAN", "starting_structure": "a calculated one from the Alexandria database"}, "ground_state": {"method": "r²SCAN", "program": "dft", "energy_above_hull_meV_per_atom": 105, "magnetic_order": "none"}, "notes_on_the_results": {"notes": ["The plasma frequency is 6.41 eV in the ab plane and 5.08 along c, with a root mean square of 6.00. On their own k-mesh, these sums have 0.35 states per eV and atom at the Fermi level.", "The resistivity times λ is 8.93 × 10⁻¹⁶ Ω m² in the ab plane and 15.8 along c, with a harmonic mean of 10.4."]}, "run_times": {"this_property": ["r²SCAN single point with band energies, 3 runs (6 atoms, 512 k-points): from 13 s (bands at 98 k-points) to 22 s (bands at 320 k-points) on 4 vCPUs (Intel Xeon), summing to 54 s.", "BoltzTraP2, band interpolation and Boltzmann transport, 2 runs (6 atoms, 6 bands): 24 s (98 irreducible k-points) and 28 s (243 irreducible k-points) on 4 vCPUs (AMD EPYC).", "Together these used 7.1 vCPU-minutes."]}}